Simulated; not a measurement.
{"formula": "PrMgPt", "space_group": "P-62m", "property": "electric field gradients and quadrupole couplings", "method": {"name": "r²SCAN", "program": "our DFT code", "known_error": "These runs use's own PAW data, which differ from the ground state's."}, "notes": ["The gradients are for atoms at rest. Vzz is the tensor's principal value of largest size. A coupling is the size of eQVzz/h, for the isotope's tabulated quadrupole moment Q (Stone, IAEA, INDC(NDS)-0833, 2021). A site's number counts its element's sites in the structure's order.", "Spin–orbit coupling is left out, which can move the gradients at and beside Pt. In our tests it moved some heavy elements' by next to nothing, and Bi's in Bi₂Se₃ by over half.", "In our tests on five metals of lanthanides with 4f in the core, each relaxed in both codes, our DFT code's and VASP's gradients at atoms other than the lanthanide and Pt differed by up to a quarter, and small ones and their asymmetries by more.", "Any hyperfine field from the 4f moments of Pr is left out.", "The remaining notes are on the crystal's structure and ground state.", "Pr is calculated as trivalent, with its 4f electrons held in the core, so their moment and levels are left out. Its PAW file is pslibrary's, regenerated with an added f projector that was set by agreement with VASP.", "The ground state's values with spin–orbit coupling are our DFT code's without it, plus the changes that VASP finds in r²SCAN, since our DFT code can't add it with our PAW files that hold 4f electrons in the core."], "caution": "Some of these results are doubtful; see the notes after them.", "values": {"sites": {"Pr": {"Vzz_1e21_V_per_m2": null}, "Mg": {"Vzz_1e21_V_per_m2": 0.78, "asymmetry": 0.41, "isotope": "25Mg", "quadrupole_coupling_size_MHz": 3.77, "highest_NQR_line_MHz": 1.1}, "Pt1": {"Vzz_1e21_V_per_m2": 6.74, "asymmetry": 0.0, "Vzz_axis": "along c"}, "Pt2": {"Vzz_1e21_V_per_m2": 24.2, "asymmetry": 0.0, "Vzz_axis": "along c"}}}, "structure": {"cell": {"a": 7.602, "c": 4.132}, "sites": [["Pr", "3f", 0.4136, 0, 0], ["Mg", "3g", 0.7626, 0, 0.5], ["Pt", "1a", 0, 0, 0], ["Pt", "2d", "1/3", "2/3", 0.5]], "relaxed_in": "r²SCAN", "starting_structure": "a measured one from the Crystallography Open Database"}, "ground_state": {"method": "r²SCAN", "program": "our DFT code", "energy_above_hull_meV_per_atom": 0, "magnetic_order_without_4f_moments": "none"}, "notes_on_the_results": {"notes": ["In 10²¹ V/m², Vzz comes out as −3.36 (asymmetry 0.04) at Pr. That isn't given as a value, since the 4f electrons are frozen as a round shell, which leaves out their own gradient.", "By Löwdin's projections in our DFT code, Pt1's d orbitals hold 9.33 electrons, and dxy + dx²−y² − (dxz + dyz)/2 − dz² is −0.07, with z along the axis of Vzz; Pt2's d orbitals hold 9.15 electrons, and dxy + dx²−y² − (dxz + dyz)/2 − dz² is +0.04, with z along the axis of Vzz. These counts move charge from anions to cations, so they compare only between sites with like neighbours, and to about 0.03 electron. A positive imbalance makes Vzz more positive, but uneven p orbitals, which aren't counted, often outweigh it.", "The gradient at Pt1 and Pt2 is what is left of large parts that cancel.", "At Mg, a coarser mesh of k-points may change the gradient by up to a quarter, or by 0.04 × 10²¹ V/m² where it is small.", "We haven't compared a gradient at Pt1 and Pt2 with measurement, so the known error doesn't cover it."]}, "run_times": {"this_property": ["Our DFT code, r²SCAN single point with electric field gradients (9 atoms, 2,420 k-points): 3.6 min on 4 vCPUs (Intel Xeon).", "Our DFT code, r²SCAN single point with electric field gradients on a coarser k-mesh as a check (9 atoms, 1,296 k-points): 2.5 min on 4 vCPUs (Intel Xeon).", "Our DFT code, r²SCAN single point (9 atoms, 588 k-points): 35 s on 4 vCPUs (AMD EPYC).", "Together these used 27 vCPU-minutes."]}}